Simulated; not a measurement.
{"formula": "SrCu5", "space_group": "P6/mmm", "property": "phonon spectrum", "method": {"name": "harmonic phonons by finite displacements in r²SCAN", "program": "The DFT code for the forces and phonopy 4.13 for the interpolation, with our own scripts for the force constants and sums", "known_error": "In our tests on crystals that r²SCAN makes metals without moments, the entropy at 298 K was typically 2% from the measured one and at worst 13% too low (13 crystals), the highest optical frequency at Γ, without any longitudinal shift, typically 4% and at worst 14% (14), and the zone's boundary wasn't tested."}, "notes": ["The force constants are from frozen waves at 12 distinct wavevectors, on a superlattice that is at least 15 Å across.", "The electrons are smeared by 0.15 eV, which weakens any anomaly that comes from the Fermi surface.", "The sums over the modes are given whether or not the crystal survives to each temperature, and leave out anharmonicity, thermal expansion and the electrons' part.", "The k-points can move a metal's low modes far: in our tests a denser mesh raised one by half in one metal, and made a large imaginary one real in another.", "An instability that the Fermi surface causes between the calculated wavevectors could be missed, as could a weak one to a uniform strain.", "The Debye temperature is that of a Debye spectrum with the same mean frequency, and can lie far from the usual one, which rests on the sound waves.", "The dispersion's lines are in the reciprocal axes of the conventional cell, and run from Γ up to the wave that doubles the primitive cell. A point with * is interpolated, which is least sure for the lowest branches, and can make a real mode imaginary."], "structure": {"cell": {"a": 5.222, "c": 3.979}, "sites": [["Sr", "1a", 0, 0, 0], ["Cu", "2c", "1/3", "2/3", 0], ["Cu", "3g", 0.5, 0, 0.5]], "relaxed_in": "r²SCAN", "starting_structure": "a measured one from the Crystallography Open Database"}, "values": {"has_imaginary_modes": false, "highest_frequency_cm-1": 248, "optical_frequencies_at_gamma_cm-1": [82, 122, 122, 127, 127, 132, 134, 134, 166, 166, 186, 192, 192, 207, 244], "frequencies_at_zone_boundary_cm-1": {"L": [52, 90, 103, 116, 117, 119, 128, 131, 134, 141, 142, 143, 147, 186, 192, 198, 215, 233], "M": [65, 69, 81, 90, 110, 112, 120, 125, 128, 130, 154, 166, 173, 175, 177, 190, 217, 231], "A": [90, 90, 93, 93, 101, 101, 123, 127, 131, 145, 145, 173, 178, 178, 186, 186, 194, 248]}, "dispersion_cm-1": {"(ζ, 0, 0)": {"ζ = 0": [0, 0, 0, 82, 122, 122, 127, 127, 132, 134, 134, 166, 166, 186, 192, 192, 207, 244], "ζ = 1/8*": [19, 22, 39, 83, 112, 114, 128, 131, 131, 142, 142, 160, 166, 190, 191, 192, 205, 243], "ζ = 1/4": [38, 43, 75, 85, 100, 108, 120, 130, 131, 147, 154, 155, 166, 184, 187, 200, 202, 240], "ζ = 3/8*": [55, 61, 88, 89, 106, 110, 113, 126, 131, 134, 159, 165, 166, 178, 182, 193, 212, 234], "ζ = 1/2": [65, 69, 81, 90, 110, 112, 120, 125, 128, 130, 154, 166, 173, 175, 177, 190, 217, 231]}, "(ζ, ζ, 0)": {"ζ = 0": [0, 0, 0, 82, 122, 122, 127, 127, 132, 134, 134, 166, 166, 186, 192, 192, 207, 244], "ζ = 1/6*": [44, 49, 85, 86, 103, 103, 120, 125, 132, 143, 157, 159, 167, 182, 186, 198, 205, 238], "ζ = 1/4": [67, 67, 94, 97, 98, 113, 118, 121, 125, 128, 162, 165, 168, 178, 180, 190, 216, 231], "ζ = 1/3*": [72, 86, 86, 95, 108, 108, 114, 121, 121, 130, 162, 162, 168, 178, 184, 184, 224, 224], "ζ = 1/2": [65, 69, 81, 90, 110, 112, 120, 125, 128, 130, 154, 166, 173, 175, 177, 190, 217, 231]}, "(0, 0, ζ)": {"ζ = 0": [0, 0, 0, 82, 122, 122, 127, 127, 132, 134, 134, 166, 166, 186, 192, 192, 207, 244], "ζ = 1/8*": [26, 26, 49, 91, 118, 118, 130, 130, 131, 132, 132, 171, 171, 172, 190, 190, 219, 241], "ζ = 1/4": [51, 51, 94, 108, 108, 113, 124, 124, 131, 137, 137, 151, 179, 179, 186, 186, 230, 235], "ζ = 3/8*": [74, 74, 98, 98, 113, 113, 119, 131, 131, 143, 143, 147, 181, 181, 185, 185, 212, 245], "ζ = 1/2": [90, 90, 93, 93, 101, 101, 123, 127, 131, 145, 145, 173, 178, 178, 186, 186, 194, 248]}}, "density_of_states": {"bin_width_cm-1": 20, "percent_of_modes": [0, 1, 3, 7, 10, 13, 20, 11, 13, 12, 3, 8, 1]}, "mean_frequency_cm-1": 141, "mean_frequency_by_element_cm-1": {"Sr": 121, "Cu": 145}, "debye_temperature_of_the_mean_frequency_K": 271, "widest_gap_cm-1": 0, "zero_point_energy_meV_per_atom": 26.3, "vibrational_free_energy_meV_per_atom": {"50 K": 26, "100 K": 21, "200 K": 0, "298 K": -33, "600 K": -177, "1000 K": -428}, "vibrational_entropy_J_per_K_mol_atoms": {"50 K": 3.8, "100 K": 13.0, "200 K": 27.3, "298 K": 36.6, "600 K": 53.7, "1000 K": 66.3}, "isochoric_heat_capacity_J_per_K_mol_atoms": {"50 K": 8.5, "100 K": 17.7, "200 K": 22.7, "298 K": 23.9, "600 K": 24.7, "1000 K": 24.8}, "isochoric_specific_heat_at_298_K_J_per_g_K": 0.354, "mean_on_site_force_constant_N_per_m": {"Sr": 85, "Cu": 88}, "rms_displacement_along_one_axis_at_298_K_Å": {"Sr": 0.098, "Cu": 0.095}, "rms_displacement_along_one_axis_at_0_K_Å": {"Sr": 0.043, "Cu": 0.046}, "rms_displacement_by_axis_at_298_K_Å": {"Sr": {"c": 0.108, "perpendicular to c": 0.092}, "Cu": {"c": 0.084, "perpendicular to c": 0.1}}}, "ground_state": {"method": "r²SCAN", "program": "dft", "energy_above_hull_meV_per_atom": 0, "magnetic_order": "none"}, "notes_on_the_results": {"notes": ["The zone's boundary is listed only where a wave doubles the cell. The softest mode there has 72% of its kinetic energy on Cu and 28% on Sr, and moves the atoms mostly perpendicular to c. Cu moves furthest.", "The spectrum has no gap wider than 6 cm⁻¹."]}, "run_times": {"this_property": ["r²SCAN single point (6 atoms, 2,304 k-points): 31 s on 4 vCPUs (AMD EPYC).", "r²SCAN single point, 43 runs: from 30 s (6 atoms, 2,304 k-points) to 4.2 min (24 atoms, 576 k-points) on 16 vCPUs, summing to 1.7 h.", "phonopy, phonon spectrum and thermal properties from given force constants (6 atoms): 2 s on 4 vCPUs (AMD EPYC).", "phonopy, phonon density of states from given force constants (6 atoms): 2 s on 4 vCPUs (AMD EPYC).", "phonopy, phonon dispersion from given force constants (6 atoms): 2 s on 4 vCPUs (AMD EPYC).", "Together these used 28 vCPU-hours."]}}